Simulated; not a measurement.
{"formula": "Cu2ZnGeSe4", "space_group": "I-42m", "property": "relaxed structure and ground state", "method": {"name": "r²SCAN0", "program": "dft", "in_general": "The crystal is relaxed with density functional theory in a plane-wave PAW code, using r²SCAN0, a hybrid of r²SCAN with a quarter of exact exchange, with spin. DFT starts from a learned potential's guess (PET-MAD or PET-OMat) where that lies near the starting structure, and from the starting structure too where the guess goes far. A few collinear magnetic orders are tried wherever a moment survives, and the relaxation keeps the starting symmetry unless such an order lowers it. All this is at 0 K, for perfectly ordered crystals, without zero-point energy, spin–orbit coupling, a Hubbard U or long-range dispersion forces. Here r²SCAN relaxes each crystal first and searches its magnetic orders. r²SCAN0 then relaxes it again on a coarser k-mesh, and its energy is corrected to the usual mesh by the change that r²SCAN shows between the two. In HSE06, where we tested it, that leaves an error of about 2 meV per atom in an insulator, and up to 20 in a metal. Where both functionals give a crystal no moments and a gap of over 0.15 eV, and r²SCAN shows that the coarser mesh displaces its structure, that is corrected in the same way."}, "values": {"volume_Å3_per_atom": 21.68, "density_g_per_cm3": 5.56, "formation_energy_eV_per_atom": -0.556, "band_gap_eV": 1.81, "least_direct_gap_eV": 1.81, "magnetic_order": "none"}, "structure": {"cell": {"a": 5.558, "c": 11.227}, "sites": [["Cu", "4d", 0, 0.5, 0.25], ["Zn", "2a", 0, 0, 0], ["Ge", "2b", 0, 0, 0.5], ["Se", "8i", 0.242, 0.242, 0.3737]], "relaxed_in": "r²SCAN0", "starting_structure": "a calculated one from the Materials Project", "before_relaxation": {"space_group": "I-42m", "cell": {"a": 5.653, "c": 11.291}, "sites": [["Cu", "4d", 0, 0.5, 0.25], ["Zn", "2a", 0, 0, 0], ["Ge", "2b", 0, 0, 0.5], ["Se", "8i", 0.2456, 0.2456, 0.3699]]}}, "notes_on_the_results": {"notes": ["Relaxed Cu₂ZnGeSe₄: space group I-42m, 8 atoms in the primitive cell, 21.68 Å³ per atom, 5.56 g/cm³", "Neighbours: Cu has 4 Se at 2.41 Å [CuSe₄ tetrahedron]. Zn has 4 Se at 2.47 Å [ZnSe₄ tetrahedron]. Ge has 4 Se at 2.37 Å [GeSe₄ tetrahedron]. Se has 1 Ge at 2.37 Å, 2 Cu at 2.41 Å and 1 Zn at 2.47 Å. The shortest Cu–Cu distance is 3.93 Å, Zn–Ge 3.93 Å, Cu–Zn 3.95 Å and Cu–Ge 3.95 Å.", "Formation energy: −0.556 eV per atom, from fcc Cu (space group Fm-3m), hcp Zn (space group P6_3/mmc), Ge (space group Fd-3m) and trigonal Se (space group P3_121).", "Magnetism: no moments. No lower state with moments came from a search in r²SCAN, or from a start with high spins in r²SCAN0.", "r²SCAN had relaxed the crystal to 21.77 Å³ per atom.", "Band gap (r²SCAN0): 1.81 eV, direct, at Γ. On this structure r²SCAN's gap is 0.23 eV, and direct."]}, "run_times": {"this_calculation": ["r²SCAN single point, 7 runs (8 atoms): from 7 s (200 k-points, light settings) to 19 s (600 k-points) on 4 vCPUs, summing to 88 s.", "r²SCAN relaxation (8 atoms, 245 k-points, 4 steps): 13 s on 4 vCPUs (AMD EPYC).", "r²SCAN0 single point, 3 runs (8 atoms): from 34 s (75 k-points) to 51 s (5×5×5 k-mesh) on 16 vCPUs, summing to 2.1 min.", "r²SCAN0 single point, 2 runs (8 atoms, 75 k-points): 39 s and 4.2 min (spin-polarised) on 16 vCPUs.", "PBEsol+U single point (8 atoms, 16 k-points, spin-polarised): 7 s on 4 vCPUs (Intel Xeon 6975P-C).", "r²SCAN0 relaxation (8 atoms, 75 k-points, 4 steps): 53 s on 16 vCPUs (AMD EPYC).", "r²SCAN single point with band energies, 3 runs (8 atoms, 147 k-points): from 9 s (bands at 3 k-points) to 21 s (bands at 90 k-points) on 4 vCPUs (AMD EPYC), summing to 39 s.", "r²SCAN0 single point with band energies (8 atoms, 5×5×5 k-mesh, bands at 1 k-point): 99 s on 16 vCPUs (Intel Xeon).", "Together these used 2.7 vCPU-hours."]}}